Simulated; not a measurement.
{"property": "core-level binding energies and their shifts (XPS)", "surface": "Ir(111), with a quarter layer of O in fcc hollows (2×2)", "species": "CH2 (methylene), adsorbed whole. Its C is bonded to 2 Ir of the surface.", "structure_from": "r²SCAN+rVV10 in our DFT code relaxed it, after a search with a learned potential. It's the lowest structure found in which the adsorbate stays whole, but the search also met a lower product of a reaction. In that functional it lies at -4.12 eV from the clean slab and the free adsorbate.", "series": ["Core levels after adsorption of CHx on Ir(111), with a quarter layer of O in fcc hollows (2×2), changing the number of H"], "slab": "The slab was cut from the bulk crystal, with 4 atomic layers. The lowest 2 are held at the bulk's places. Here its cell has 64 Ir, 4 O, C and 2 H in all, on 1.02 nm², which makes 0.98 of the added species per nm².", "definition": "A binding energy is the energy that takes one electron out of that atom's core shell, with the other electrons relaxed and the nuclei held, as in the main line of an X-ray photoelectron spectrum (XPS). It counts from the Fermi level. For a shift from a gas, the clean face's work function is added. A shift is this line less the other, so that a positive one is a higher binding energy. Its initial-state part is the change in the depth of the shell's Kohn–Sham level without a hole, and its final-state part is the rest, which is negative where the hole is better screened. Satellites, multiplets and vibrations are left out.", "method": "Plane-wave PAW DFT in VASP 6.6.1, in r²SCAN, RPBE and PBEsol, all on that one structure, with a cutoff of 450 eV, real-space projectors, Gaussian smearing of 0.15 eV, a shifted 3×3 mesh, and the Coulomb kernel cut off across the vacuum. The PAW files are Ir, O, C and H. Each energy is the difference of two self-consistent total energies, with and without the hole (ΔSCF). The hole is spherical and has no spin, and the rest of the core is frozen. The runs have no spin. The electron goes to the Fermi level. Our own classical correction, for a charge and its mirror image with the calculated dipole, takes out the repulsion of the hole's periodic images. Charges are Bader's, from critic2, and count the hole's own. They're only a rough guide to a shift, since a hole makes its atom's basin swell, and the border between two atoms of one element moves easily. So a species' gain of Bader electrons overstates what the hole draws from the slab, most of all where its atom is bonded to the surface. A bond here is a distance within about 0.4 Å of the sum of two covalent radii.", "scale": "The calculation gives only differences, so each functional is made to match one measured line of each element, which no shift depends on: C 1s at 290.84 eV in CH4 gas (as given by Wang and Chong, 2025); Ir 4f7/2 at 60.8 eV from the Fermi level in iridium (as given by the X-Ray Data Booklet).", "known_errors": "Our lab check was on faces of metals, clean and with atoms or small molecules. r²SCAN missed 19 measured shifts of the substrate's own top atoms by 0.07 eV on average, or 20% of their mean size (RPBE by 0.06 eV and PBEsol by 0.06 eV), and by 0.1 at most, and had the right sign in 15 of the 15 of 0.2 eV or more. It missed 34 binding energies by 0.20 eV on average, or 0.05% (RPBE by 0.26 eV and PBEsol by 0.27 eV), and by 0.7 at most. In a change of those from one species or surface to another it missed by 0.29 eV, or 23% of the changes' mean size. That met our own marks. On the molecules by which we chose the PAW files, r²SCAN's shifts differed on average from those of all-electron PySCF, whose whole core relaxes, by 0.05 eV for C (1%; 10 molecules; 0.03 eV in the final-state part alone). No all-electron calculation has tested the frozen core of Ir. In tests on Al, Cu or Ru, a line moved by 0.02 eV on average and 0.07 at most with the holes twice as far apart, at the same coverage (6 holes, in PBEsol); by 0.01 eV on average and 0.02 at most with a finer k-mesh (6 holes, in PBEsol); by 0.04 eV on average and 0.14 at most with a cutoff of 600 eV and exact projectors (6 holes, in r²SCAN). At the top of a tall species the holes' distance moved one by 0.11 eV. No thicker slab of a metal was tested. No shift of a surface species from a free molecule was checked against measurements, and such a one also has the error of the face's vacuum level. The lines are for this coverage, and include the field of the species in the other cells. In three PBEsol tests outside metals, a quarter of the coverage moved a line by 0.14 to 0.37 eV, or 14 to 27% of the species' change to the vacuum level. A line also depends on its structure: bonds 0.02 Å shorter moved one molecule's Hf 4f by 0.22 eV.", "substrate": {"about": "Its own lines are of a hole in a supercell of 64 atoms of the bulk crystal, at the slab's calculated lattice. The scales' crystals have lattices of their own, so even a pure metal's line can differ a little from the one that sets its scale.", "binding_energy_eV": {"Ir 4f7/2": {"r²SCAN": 60.81, "RPBE": 60.81, "PBEsol": 60.81}}, "clean_face's_work_function_eV": {"r²SCAN": 5.71, "RPBE": 5.47, "PBEsol": 5.73}, "work_function_with_the_species_in_r²SCAN_eV": 5.47}, "lines": [{"line": "C 1s", "atom": "C1", "which_is": "C in CH2, bonded to 2 H, and to 2 Ir of the surface", "atoms_like_it_with_itself": 1, "bond_lengths_ang": {"H": [1.09, 1.1], "surface Ir": [2.05, 2.05]}, "height_over_the_clean_face's_outermost_heavy_atom_ang": 0.5, "binding_energy_eV": {"r²SCAN": 283.12, "RPBE": 283.23, "PBEsol": 283.32}, "shifts": [{"from": "free CH4's C bonded to 4 H", "eV": {"r²SCAN": -2.01, "RPBE": -2.14, "PBEsol": -1.78}, "initial-state_part_in_r²SCAN_eV": 2.68, "final-state_part_in_r²SCAN_eV": -4.69}], "in_r²SCAN": {"bader_charge_without_and_with_the_hole_e": [-0.3, -1.0], "species'_gain_of_bader_electrons_with_the_hole": 1.03, "correction_for_the_hole's_images_already_included_eV": -0.01}}, {"line": "Ir 4f7/2", "atom": "Ir2", "which_is": "surface Ir bonded to O and 9 Ir, and to C of the species", "atoms_like_it_with_itself": 2, "bond_lengths_ang": {"O": [2.05], "Ir": "2.58 to 2.88", "species C": [2.05]}, "height_over_the_clean_face's_outermost_heavy_atom_ang": -1.1, "binding_energy_eV": {"r²SCAN": 60.97, "RPBE": 60.96, "PBEsol": 60.95}, "shifts": [{"from": "the substrate's own line", "eV": {"r²SCAN": 0.16, "RPBE": 0.15, "PBEsol": 0.14}, "initial-state_part_in_r²SCAN_eV": -0.02, "final-state_part_in_r²SCAN_eV": 0.18}], "in_r²SCAN": {"bader_charge_without_and_with_the_hole_e": [0.33, 0.15], "correction_for_the_hole's_images_already_included_eV": 0.0}}], "agreement_of_the_functionals": {"shifts_whose_sign_they_agree_on": 2, "shifts_whose_sign_they_disagree_on": 0, "their_mean_span": "0.19 eV, or 18% of the shifts' mean size"}, "clean_face's_top_atoms'_binding_energies_in_r²SCAN_eV": ["Ir bonded to O and 9 Ir, 1.2 Å deep: 60.71", "Ir bonded to 9 Ir, 1.3 Å deep: 60.08", "Ir bonded to 12 Ir, 3.4 Å deep: 60.88"], "structure": {"about": "In Å, with z along the outward normal. The atoms with lines are numbered, and the rest of the species and the slab's nearest atoms follow.", "cell_ang": [[10.844, 0.0, 0.0], [-5.422, 9.391, 0.0], [0.0, 0.0, 20.0]], "atoms": ["C1 0.00 0.00 0.00", "Ir2 0.55 -1.17 -1.59", "H 0.82 0.47 0.56", "H -0.75 -0.43 0.67", "Ir -0.74 1.06 -1.60", "O 2.06 -2.02 -0.50", "Ir -2.09 -1.21 -1.76", "Ir -0.71 -3.55 -1.79", "Ir -0.70 -0.41 -3.91", "Ir 2.02 1.16 -1.81", "Ir 2.00 -3.61 -1.73", "Ir 0.65 -2.76 -3.96", "Ir 3.42 -1.16 -1.72", "Ir 2.00 -0.42 -3.96", "O -0.72 2.79 -0.49", "O -3.46 -2.00 -0.48"]}, "run_times": ["the ground state of a slab in VASP, in PBEsol and then RPBE and then r²SCAN (71 atoms): 2,513 s on 16 vCPUs (AMD EPYC).", "a core hole of a slab in VASP, in PBEsol and then RPBE and then r²SCAN, 2 runs (71 atoms): 1,426 to 2,146 s each on 16 vCPUs (AMD EPYC)."]}